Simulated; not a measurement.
{"formula": "CsCeCuI6", "space_group": "C2", "property": "Bader charges", "method": {"name": "r²SCAN+rVV10, with Bader's analysis of the density", "program": "our DFT code", "known_error": "In our tests on over 100 crystals, our DFT code's and VASP's mean charges of an element differed by 0.01 e in the median, and by about 0.3 e at most, in perchlorates, where our DFT code's match a calculation with all the electrons."}, "notes": ["Sites are numbered by element in the order of the structure's list, and are given only where an element's atoms differ by 0.05 e or more.", "A Bader charge is not an oxidation state: in a salt it's usually smaller, and in an alloy it also counts how the atoms share the space.", "Our own script averages the atoms' charges, and gives any maximum of the density on a bond between two like atoms of a non-metal or metalloid to those atoms.", "The values leave out spin–orbit coupling.", "The remaining notes are on the crystal's structure and ground state.", "r²SCAN leaves the 4f electron of trivalent Ce at the Fermi level, which can make an insulator a metal. A partly filled 4f shell has several states in r²SCAN, and a calculation can end in one that is up to 0.1 eV per atom above the lowest. r²SCAN binds monovalent Cu in halides too weakly against divalent Cu and the metal, by 0.3 to 0.5 eV for each Cu atom in our tests against measurement. So it makes the real CuCl, CuBr and CuI unstable, and halides with less Cu too stable.", "r²SCAN+rVV10 puts Cu's and Ag's filled d levels too high, so such a compound's gap is typically 1 to 2 eV too narrow, and can close."], "caution": "The crystal's structure or ground state is in some doubt; see the notes after the results.", "structure": {"cell": {"a": 7.151, "b": 13.891, "c": 8.256, "beta": 95.68}, "sites": [["Cs", "2a", 0, 0, 0], ["Ce", "2b", 0, 0.2751, 0.5], ["Cu", "2b", 0, 0.5315, 0.5], ["I", "4c", 0.2139, 0.4317, 0.3368], ["I", "4c", 0.2426, 0.7605, 0.1909], ["I", "4c", 0.2626, 0.1425, 0.3297]], "relaxed_in": "r²SCAN+rVV10", "starting_structure": "a calculated one from the Alexandria database"}, "values": {"mean_charges_e": {"Cs": 0.84, "Ce": 1.85, "Cu": 0.41, "I": -0.52}, "charges_of_unlike_sites_e": {"I1": -0.48, "I2": -0.56, "I3": -0.51}, "mean_basin_volumes_Å3": {"Cs": 41.1, "Ce": 20.8, "Cu": 15.8, "I": 52.3}}, "ground_state": {"method": "r²SCAN+rVV10", "program": "our DFT code", "energy_above_hull_meV_per_atom": 76, "magnetic_order": "none"}, "notes_on_the_results": {"notes": ["The basins leave out 4% of the cell, where the density is under 0.001 electrons per bohr³.", "The remaining notes are on the crystal's structure and ground state.", "Its Ce comes out tetravalent, with no moment, which is doubtful in a compound without N, O, F or Cl: in our tests Ce was trivalent in all 30 such compounds that had a gap and a measured structure, though most of their formulas ask for that. So the real crystal, if it exists, may have moments on Ce, and then a narrower gap or none, whatever the method's usual error."]}, "run_times": {"this_property": ["Our DFT code, r²SCAN+rVV10 single point with Bader charges (9 atoms, 108 k-points): 41 s on 16 vCPUs (AMD EPYC)."]}}